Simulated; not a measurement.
{"subject": "Diffusion of one Pt adatom on Ru(10-10)", "series": ["Adatoms on Ru(10-10), in which the adatom changes", "Pt adatoms on metals' hcp (10-10) faces, in which the substrate's metal changes"], "substrate": "The cell has Ru₆₄ and one adatom, in 10.76 × 8.49 Å at 90°, and is 23.3 Å high. It was cut from the hcp crystal (a = 2.691 Å in PBEsol, and r²SCAN+rVV10's c/a of 1.577), with close-packed rows along x, and its lowest 24 atoms are held. The clean slab was relaxed in each semilocal method, also from one random shake, which found nothing lower by over 0.02 eV. No other reconstruction was tried, whatever the real face does.", "method": {"PBEsol": "Plane-wave PAW in the DFT code, with a cutoff of 420 eV (the middle of a smooth one), 3 × 4 k-points shifted off Γ, Gaussian smearing of 0.15 eV extrapolated to zero, and a dipole correction. Sites and saddles were run without spin, unless a test of each found a lower magnetic state. Each site and saddle is converged to 0.03 eV/Å on DFT's own forces, and each saddle's DFT curvature along its path is negative or nearly zero, unless a doubt says otherwise. Forces had an SCF tolerance of 1e-6 eV an atom, which is looser than the default. Each energy had the default, and the program's search for lower electronic states. In a magnetic slab that search keeps the order of the slab's moments.", "r²SCAN+rVV10": "Converged in the same way at its own lattice constant (+0.2%), with a cutoff of 570 eV. Its points began at PBEsol's, and it had no search of its own for other sites or paths.", "RPBE": "Converged in the same way at its own lattice constant (+1.6%), with a cutoff of 420 eV. Its points began at PBEsol's, and it had no search of its own for other sites or paths.", "search": "The learned potential PET-MAD-S v1.6.0, corrected to this case's 36 PBEsol points, proposed the structures. From 10 unlike places it found 1 site and traced 2 paths between sites, and 1 exchange with one surface atom, of which DFT followed the lowest if it came within about 0.6 eV of the hops. Every energy here is DFT's, but which sites a saddle joins, and the stability of each point in other directions, rest on that corrected potential.", "left_out": "The energies have no zero-point or thermal part, and no spin–orbit coupling. The cell is neutral, and the surface has no defects but those named."}, "known_errors": ["Against 87 measured barriers on flat faces, mostly of metals, r²SCAN+rVV10's median error is 26% (0.08 eV), more often too high than too low, which misses our mark of 20%. Between cases that share an adatom or a substrate and differ by over 0.1 eV, it has the right order in 169 of 186 pairs, with a mean error of 47% of the mean difference. The measurements have errors too, and those of different laboratories sometimes differ severalfold. On the 67 that all three have, the median errors are 25% in r²SCAN+rVV10, 26% in PBEsol and 19% in RPBE.", "Against 26 measured adsorption energies of metal atoms, nearly all on metals, r²SCAN+rVV10's median error is 26% (0.53 eV; always guessing the measured median gives 15%), and it binds too strongly in 21. That misses our mark of 10%.", "A harder search from other starts, begun on another potential, was made for 24 random cases of this sort. It changed none of 31 barriers by over 0.03 eV, and 2 more had a value in only one of the searches. Rearranged structures are only met by chance, and it met one over 0.1 eV below the usual search's lowest in 1 of those cases. In one its lowest site was 1.6 eV (20%) higher.", "In 15 random cases on flat metals, two more layers with a finer k-mesh and more vacuum changed barriers by a mean of 0.01 eV (2% of their mean size) and at most 0.03 eV, and adsorption energies by a mean of 0.04 eV (1% or less of their mean size) and at most 0.14 eV. In 1 case the larger cell gave no barrier. In one more the two cells' lowest sites were unlike structures, 2.8 eV apart.", "In 11 random cases on flat metals, a wider cell changed barriers by a mean of 0.01 eV (3% of their mean size) and at most 0.07 eV, and adsorption energies by a mean of 0.04 eV (1% of their mean size) and at most 0.11 eV. In one more the two cells' lowest sites were unlike structures, 1.1 eV apart."], "meanings": "An adsorption energy is from the clean slab and the free atom, and is negative where the atom binds. A barrier for hopping is the highest saddle on the lowest route that was found from the adatom's lowest site to a copy of it, less that site's energy. A structure counts as rearranged, and not as a site, if an atom of the slab has left its place, or if the adatom lies over 2 Å below where it would touch the slab from above (by covalent radii). In an exchange the adatom takes a surface atom's place, and that atom becomes the adatom. Its barrier also counts from the lowest site.", "doubts": ["Some of these results are doubtful; see the notes after them."], "energies_eV": {"barrier for hopping, in the easiest direction": {"PBEsol": 0.445, "r²SCAN+rVV10": 0.451, "RPBE": 0.403}, "barrier for hopping, in any other direction": {"PBEsol": 1.263, "r²SCAN+rVV10": 1.264, "RPBE": 0.992}, "barrier for exchange with a surface atom": {"PBEsol": 2.049, "r²SCAN+rVV10": 1.91, "RPBE": 1.846}, "adsorption energy": {"PBEsol": -6.534, "r²SCAN+rVV10": -6.224, "RPBE": -5.19}}, "agreement_between_methods": ["The barrier for hopping spans 0.048 eV among these 3 methods, or 11% of their mean size.", "The adsorption energy spans 1.344 eV among these 3 methods, or 22% of their mean size.", "Of the easiest hop and exchange, the easiest hop is lower in PBEsol, r²SCAN+rVV10 and RPBE.", "They agree on the sign of each energy that more than one of them gives."], "rates_per_second": {"about": "At 25, 100, 250 and 400 °C, for crossing one copy of that saddle from the site that its barrier counts from, by transition-state theory with no tunnelling or recrossing. Every method takes PBEsol's prefactors, which treat the adatom alone, on a held slab, as a quantum harmonic oscillator. The prefactors haven't been checked against measurements, and an error of 0.1 eV in a barrier changes a rate 49-fold at 25 °C and 5.6-fold at 400 °C.", "hopping, in the easiest direction": {"prefactor": "7.8e12, 7.8e12, 7.8e12, 7.8e12 (from vibrations of 1.7, 2.5 and 4.5 THz at the site, and 0.5 and 4.8 THz across the saddle)", "PBEsol": "2.4e5, 7.6e6, 4.0e8, 3.6e9", "r²SCAN+rVV10": "1.9e5, 6.3e6, 3.5e8, 3.3e9", "RPBE": "1.2e6, 2.8e7, 1.0e9, 7.5e9", "fastest_over_slowest": "6.5, 4.4, 2.9, 2.3"}, "hopping, in any other direction": {"prefactor": "1.6e12, 1.6e12, 1.6e12, 1.6e12 (from vibrations of 1.7, 2.5 and 4.5 THz at the site, and 2.7 and 4.5 THz across the saddle)", "PBEsol": "7.0e-10, 1.4e-5, 1.1e0, 5.5e2", "r²SCAN+rVV10": "6.8e-10, 1.3e-5, 1.0e0, 5.4e2", "RPBE": "2.7e-5, 6.3e-2, 4.4e2, 5.9e4", "fastest_over_slowest": "4.0e4, 4.7e3, 4.2e2, 1.1e2"}, "exchange with a surface atom": {"prefactor": "7.8e12, 7.8e12, 7.8e12, 7.8e12 (assumed to be that for hopping in the easiest direction, so these rates may be tenfold off or more)", "PBEsol": "1.8e-22, 1.7e-15, 1.4e-7, 3.6e-3", "r²SCAN+rVV10": "4.1e-20, 1.2e-13, 3.1e-6, 3.9e-2", "RPBE": "4.9e-19, 9.1e-13, 1.3e-5, 1.2e-1", "fastest_over_slowest": "2.7e3, 5.5e2, 90, 33"}}, "routes_in_PBEsol": {"barrier for hopping, in the easiest direction": "The route runs along the close-packed rows. On the corrected potential the route has 1 move, of 2.7 Å, and advances by (2.7, 0.0) Å.", "barrier for hopping, in any other direction": "The route runs across the close-packed rows. On the corrected potential the route has 1 move, of 4.2 Å, and advances by (0.0, 4.2) Å.", "barrier for exchange with a surface atom": "On the corrected potential the Ru atom that is pushed out ends 4.4 Å from where the adatom was, across the close-packed rows."}, "sites_and_saddles_in_PBEsol": {"lowest site": {"place": "a long bridge, in the trough", "nearest_neighbours_A": "2 Ru at 2.59, 2 Ru at 2.60", "height_over_the_clean_slab's_outermost_atom_A": 1.53, "most_displaced_atom_of_the_slab": "Ru, by 0.04 Å", "adatom's_Bader_charge_e": -0.38, "adatom's_Hirshfeld_moment_muB": 0.0, "change_in_the_work_function_eV": -0.09, "atoms_around_the_adatom_A": "Pt 0.00 0.00 0.00; Ru -1.36 0.00 -2.21; Ru 1.36 0.00 -2.21; Ru 0.00 -2.13 -1.49; Ru 0.00 2.13 -1.49; Ru -2.70 -2.12 -1.51; Ru 2.70 -2.12 -1.51; Ru -2.70 2.12 -1.51; Ru 2.70 2.12 -1.51"}, "saddle of the hop in the easiest direction": {"energy_over_the_lowest_site_eV": 0.445, "place": "a hollow of the trough", "nearest_neighbours_A": "1 Ru at 2.39, 2 Ru at 2.84", "height_over_the_clean_slab's_outermost_atom_A": 1.55, "most_displaced_atom_of_the_slab": "Ru, by 0.18 Å", "adatom's_Bader_charge_e": -0.4, "adatom's_Hirshfeld_moment_muB": 0.0, "change_in_the_work_function_eV": 0.01, "adatom's_rough_share_of_the_motion_along_the_path": 0.99, "atoms_around_the_adatom_A": "Pt 0.00 0.00 0.00; Ru 0.00 -0.05 -2.39; Ru 1.31 2.03 -1.49; Ru -1.31 2.03 -1.49; Ru 1.31 -2.13 -1.50; Ru -1.31 -2.13 -1.50; Ru 2.72 -0.05 -2.20; Ru -2.72 -0.05 -2.20"}, "saddle of the hop in another direction": {"energy_over_the_lowest_site_eV": 1.263, "place": "a short bridge, on a row", "nearest_neighbours_A": "2 Ru at 2.41", "height_over_the_clean_slab's_outermost_atom_A": 2.03, "most_displaced_atom_of_the_slab": "Ru, by 0.18 Å", "adatom's_Bader_charge_e": -0.35, "adatom's_Hirshfeld_moment_muB": 0.0, "change_in_the_work_function_eV": -0.1, "adatom's_rough_share_of_the_motion_along_the_path": 0.97, "atoms_around_the_adatom_A": "Pt 0.00 0.00 0.00; Ru 1.47 0.00 -1.91; Ru -1.47 0.00 -1.91; Ru 0.00 -2.07 -2.67; Ru 0.00 2.07 -2.67; Ru 0.00 0.00 -4.26"}, "saddle of the exchange": {"energy_over_the_lowest_site_eV": 2.049, "nearest_neighbours_A": "1 Ru at 2.46, 2 Ru at 2.50, 2 Ru at 2.94", "height_over_the_clean_slab's_outermost_atom_A": 1.03, "most_displaced_atom_of_the_slab": "Ru, by 1.86 Å, with its neighbours 2 Ru at 2.32, 1 Pt at 2.46 Å", "adatom's_Bader_charge_e": -0.46, "adatom's_Hirshfeld_moment_muB": 0.0, "change_in_the_work_function_eV": -0.02, "adatom's_rough_share_of_the_motion_along_the_path": 0.62, "atoms_around_the_adatom_A": "Pt 0.00 0.00 0.00; Ru 0.00 -2.46 0.06; Ru -1.35 1.21 -1.72; Ru 1.35 1.21 -1.72; Ru 2.63 -0.92 -0.94; Ru -2.63 -0.92 -0.94; Ru 0.00 3.29 -0.96; Ru -1.35 -0.95 -3.24; Ru 1.35 -0.95 -3.24; Ru -1.39 -3.10 -1.69; Ru 1.39 -3.10 -1.69; Ru 0.00 1.16 -4.00"}, "end of the exchange": {"nearest_neighbours_A": "1 Ru at 2.60, 2 Ru at 2.64, 2 Ru at 2.65, 2 Ru at 2.72, 2 Ru at 2.74", "height_over_the_clean_slab's_outermost_atom_A": 0.14, "most_displaced_atom_of_the_slab": "Ru, by 2.67 Å, with its neighbours 1 Ru at 2.42, 2 Ru at 2.48, 1 Pt at 2.60 Å", "place": "in the place of the atom that it pushed out", "adatom's_Bader_charge_e": -0.55, "adatom's_Hirshfeld_moment_muB": 0.0, "change_in_the_work_function_eV": -0.28, "atoms_around_the_adatom_A": "Pt 0.00 0.00 0.00; Ru 0.00 -2.26 1.28; Ru 1.35 2.13 -0.81; Ru -1.35 2.13 -0.81; Ru 1.36 -2.14 -0.78; Ru -1.36 -2.14 -0.79; Ru 2.72 0.01 -0.11; Ru -2.72 0.01 -0.11; Ru -1.37 -0.03 -2.37; Ru 1.37 -0.03 -2.37; Ru 0.00 2.10 -3.11; Ru 0.00 -2.13 -3.13"}}, "clean_surface": {"work_function_eV": {"PBEsol": 4.86, "r²SCAN+rVV10": 4.87, "RPBE": 4.57}, "top_layer's_d_band_centre_from_the_Fermi_level_eV": {"PBEsol": {"Ru": -1.56}}, "largest_Hirshfeld_moment_of_an_atom_muB": {"PBEsol": 0.0, "r²SCAN+rVV10": 0.99, "RPBE": 0.15}}, "free_atom": {"moment_muB": {"PBEsol": 2.0, "r²SCAN+rVV10": 2.0, "RPBE": 2.0}, "has_fractional_occupations_in": ["PBEsol"]}, "notes_on_the_results": {"doubts": ["For the clean slab, the program warned in RPBE that it couldn't confirm the electronic state as the lowest.", "The clean slab is magnetic in r²SCAN+rVV10 (up to 0.99 μB on an atom) and RPBE (up to 0.15 μB on an atom), but not in PBEsol. That magnetism may be an error of the functional, which its values then carry."]}, "run_times": ["r²SCAN+rVV10 relaxation of a bulk metal in the DFT code (2 atoms): 12 s on 8 vCPUs (AMD EPYC).", "r²SCAN+rVV10 relaxation of a clean slab (64 atoms): 2,455 s on 16 vCPUs (AMD EPYC).", "PBEsol relaxation of a bulk metal in the DFT code (2 atoms): 8 s on 8 vCPUs (AMD EPYC).", "PBEsol relaxation of a clean slab, 2 runs (64 atoms): 76 to 280 s each on 16 vCPUs (AMD EPYC).", "search for sites and paths on the learned potential PET-MAD-S v1.6.0 (65 atoms): 147 s on 8 vCPUs (AMD EPYC).", "PBEsol single points that steer the search in the DFT code, 4 runs (65 atoms): 57 to 275 s each on 16 vCPUs (AMD EPYC 9755, Intel Xeon 6975P-C).", "search for sites and paths on the learned potential PET-MAD-S v1.6.0, corrected to the DFT points so far, 3 runs (65 atoms): 133 to 386 s each on 8 vCPUs (AMD EPYC, Intel Xeon).", "PBEsol points that settle a minimum, and its search for lower states, in the DFT code, 2 runs (65 atoms): 414 to 1,529 s each on 16 vCPUs (Intel Xeon).", "PBEsol points that settle a saddle, and its search for lower states, in the DFT code, 4 runs (65 atoms): 371 to 635 s each on 16 vCPUs (AMD EPYC, Intel Xeon).", "PBEsol single point of a clean slab, with the search for lower states, in the DFT code (64 atoms): 304 s on 16 vCPUs (AMD EPYC).", "PBEsol states of a free atom in the DFT code (1 atoms): 16 s on 8 vCPUs (AMD EPYC).", "PBEsol single points for the adatom's vibrations in the DFT code, 3 runs (65 atoms): 224 to 272 s each on 16 vCPUs (AMD EPYC 9755, Intel Xeon 6975P-C).", "r²SCAN+rVV10 single point of a clean slab, with the search for lower states, in the DFT code (64 atoms): 1,655 s on 16 vCPUs (AMD EPYC 9755).", "r²SCAN+rVV10 states of a free atom in the DFT code (1 atoms): 323 s on 8 vCPUs (AMD EPYC).", "r²SCAN+rVV10 points that settle a minimum, and its search for lower states, in the DFT code (65 atoms): 1,427 s on 16 vCPUs (Intel Xeon).", "r²SCAN+rVV10 points that settle a saddle, and its search for lower states, in the DFT code, 3 runs (65 atoms): 958 to 3,358 s each on 16 vCPUs (AMD EPYC, Intel Xeon).", "RPBE relaxation of a bulk metal in the DFT code (2 atoms): 8 s on 8 vCPUs (AMD EPYC).", "RPBE relaxation of a clean slab, 2 runs (64 atoms): 275 to 700 s each on 16 vCPUs (AMD EPYC).", "RPBE single point of a clean slab, with the search for lower states, in the DFT code (64 atoms): 971 s on 16 vCPUs (AMD EPYC).", "RPBE states of a free atom in the DFT code (1 atoms): 24 s on 8 vCPUs (AMD EPYC).", "RPBE points that settle a minimum, and its search for lower states, in the DFT code (65 atoms): 1,103 s on 16 vCPUs (AMD EPYC).", "RPBE points that settle a saddle, and its search for lower states, in the DFT code, 3 runs (65 atoms): 1,263 to 2,485 s each on 16 vCPUs (AMD EPYC)."]}